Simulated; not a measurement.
{"formula": "Hg2GeO4", "space_group": "Fddd", "property": "point defect", "of": {"defect": "Li on Hg's site"}, "method": {"name": "DD-RSH-CAM supercell at one k-point, with the atoms held where r²SCAN+rVV10 left them after a search in PBEsol, and corrected for its size", "program": "VASP 6.6.1, with our DFT code for the band gap and the permittivities, and pydefect 0.10.1 for the correction", "known_error": "Four deep acceptors' levels were 0.4 to 1.2 eV deeper than measured."}, "notes": ["Charges from +3 to −1 were calculated, in a supercell of 56 atoms whose images lie 10.2 Å apart. There, at one mean-value k-point, away from Γ, VASP relaxed 19 defect structures with PBEsol, and then, with r²SCAN+rVV10, the best at each charge that the defect held. A relaxation stops, often at its first step in the second functional, once it is predicted to gain under 4 meV more in the first or 8 meV in the second, and that gain is counted. One that runs out of steps may have up to 50 meV left. The size correction (after Kumagai and Oba) uses a static permittivity of 8.8 to 14.6 by axis.", "VASP then ran DD-RSH-CAM on four of the defect's structures and on the perfect cell, with the atoms held. Those are the states that were stable in r²SCAN or might become so, and the hybrid hasn't tested any other charge. The valence-band top is the perfect cell's highest level, moved by r²SCAN's step from its k-point to the true top, and the gap of 3.2 eV is DD-RSH-CAM's by our DFT code. These values leave out spin–orbit coupling, which hardly changes the ground state's gap. DD-RSH-CAM's share of exact exchange falls from 100% at short range to 21% at long range, which is the inverse of the crystal's electronic permittivity, and is half way between at 0.4 Å.", "This Li has no valence electron left to give once the defect's charge is −1, so at +1 the further holes are on the host's atoms. Only the nearest neighbours are listed, so longer bonds may be left out.", "In our tests on nine oxides of Zn, Cd or main-group metals, DD-RSH-CAM's gap was always wider than the measured one, by 0.7 eV on average. So this gap may be too wide, and levels may lie nearer one edge or both than is given.", "The remaining notes are on the crystal's structure and ground state.", "The gap in r²SCAN+rVV10 is typically 20 to 30% too narrow, by our tests."], "caution": "Some of these results are doubtful; see the notes after them.", "values": {"host_band_gap_eV": 3.17, "stable_charges": [1, -1], "further_charges_may_be_stable": true, "transition_levels": [{"charges": "+1/-1", "above_valence_band_eV": 1.34, "below_conduction_band_eV": 1.84}]}, "structure": {"origin_choice": 2, "cell": {"a": 6.639, "b": 10.483, "c": 11.529}, "sites": [["Hg", "16f", 0.125, 0.4512, 0.125], ["Ge", "8a", 0.125, 0.125, 0.125], ["O", "32h", 0.0187, 0.268, 0.4584]], "relaxed_in": "r²SCAN+rVV10", "starting_structure": "a measured one from the Crystallography Open Database"}, "ground_state": {"method": "r²SCAN+rVV10", "program": "our DFT code", "energy_above_hull_meV_per_atom": 18, "magnetic_order": "none"}, "notes_on_the_results": {"notes": ["As the Fermi level rises through the gap, the defect's charge goes from +1 to −1. (+1/−1) lies 1.34 eV above the valence-band top and 1.84 eV below the conduction-band bottom. It takes more than one electron at once, but there the charge 0 lies 0.06 eV higher, so near that a negative U isn't shown.", "Counting from the valence-band top, the study from r²SCAN+rVV10's energies, in HSE06's gap of 2.3 eV, has (+1/0) unsettled at 0.14 eV; (0/−1) at 0.85 eV. That puts (0/−1) 1.43 eV below HSE06's conduction-band bottom. That study's energy at a charge of 0 isn't plain r²SCAN's, whose self-interaction tends to spread a carrier. The trapped hole's energy is taken from its orbital, as calculated in the same structure without that carrier.", "At a charge of −1, it has 4 O at 2.00 to 2.19 Å, where Hg had 2 O at 2.07 Å, and lies 0.5 Å off the site. At a charge of +1, it has 4 O at 1.94 to 2.16 Å, where Hg had 2 O at 2.07 Å, and lies 0.5 Å off the site, and 2 O atoms have moved 1.0 Å towards the defect's site, and two O have formed a bond of 1.52 Å.", "At a charge of 0, DD-RSH-CAM leaves a force of 1.9 eV/Å, net of any in the perfect cell, on an atom of a localised state that misses being stable by 0.06 eV, so that state might gain up to some tenths of an eV by relaxing. With self-interaction taken out, the study in r²SCAN traps a hole 0.85 eV from the valence-band top, at a charge of 0. Methods can differ by half an eV or more on such a carrier, even on one structure.", "The remaining notes are on the crystal's structure and ground state.", "Learned potentials relaxed some other structures of this formula and put them higher, and DFT didn't calculate them, so one may still be lower."]}, "run_times": {"this_property": ["Our DFT code, r²SCAN DFPT permittivity and Born charges with their ground state (14 atoms, 5×5×5 k-mesh, further k-points of its own for the field's response): 54 s on 16 vCPUs (AMD EPYC).", "Our DFT code, RPA@r²SCAN dielectric matrix at one q-point with its ground state (14 atoms, 3 k-points, 837 empty bands, 150 eV screening cutoff): 23 s on 16 vCPUs (Intel Xeon).", "Our DFT code, DD-RSH-CAM single point (14 atoms, 105 k-points): 2.4 min on 16 vCPUs (Intel Xeon).", "Our DFT code, DD-RSH-CAM's screened stand-in single point with band energies (14 atoms, 105 k-points, bands at 3 k-points): 3.6 min on 16 vCPUs (Intel Xeon).", "Our DFT code, r²SCAN single point, 2 runs (14 atoms): 8 s (45 k-points) and 15 s (6×6×6 k-mesh) on 4 vCPUs (AMD EPYC).", "Our DFT code, r²SCAN single point with band energies, 3 runs (14 atoms): from 8 s (45 k-points, bands at 12 k-points) to 14 s (45 k-points, bands at 58 k-points) on 4 vCPUs (AMD EPYC), summing to 33 s.", "Our DFT code, HSE06 single point with band energies (14 atoms, 105 k-points, bands at 3 k-points): 2.0 min on 16 vCPUs (AMD EPYC).", "Our DFT code, r²SCAN DFPT Γ-point phonons, permittivity and Born charges with their ground state (14 atoms, 5×5×5 k-mesh, further k-points of its own for the field's response): 86 s on 16 vCPUs (AMD EPYC).", "pydefect, finite-size charge corrections, 26 runs: 1 to 3 s each on 4 vCPUs, summing to 54 s.", "Its runs, timed or not, include those on the perfect crystal, and the semilocal search for the defect's structures."]}}